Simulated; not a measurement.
{"formula": "Yb2Ru3RhSi4", "space_group": "P-4m2", "property": "orbital make-up of the electronic states", "method": {"name": "r²SCAN, with Löwdin's projections of the states", "program": "our DFT code", "known_error": "In our tests on 61 crystals, our DFT code and VASP agreed within 0.05 eV on a centre and 1 point on a share nine times in ten, but another choice of orbitals often changes a share by 10 to 60% of itself, and typically moves a centre by 0.1 eV, or by 0.3 for an early metal's d and 0.7 for a metal's p."}, "notes": ["Our DFT code projects the states on free atoms' orbitals, made orthogonal by Löwdin's method, and our own script averages over energy, so counts and shares are approximate.", "A shell's centre is the mean energy of the middle 80% of its filled states, over all its element's atoms, and its marks are the means around their 10% and 90% points. Its count includes its share of the bonds, so a formally empty shell has one too.", "Energies are from the Fermi level, and states are counted down to −12 eV, or −17 for Yb 5d and Si 3p. A shell may have gaps between its marks, so its centre is a mean and needn't be a level. Weight in a distant band can pull a mark far out, and the centre too.", "Densities of states are of both spins, and are converged to about 5%, except beside narrow peaks and in dips. Those at the Fermi level are averaged over about 0.1 eV, so beside a steep edge they take in its tail.", "The rest of the states lies in shells that aren't named, such as most elements' outer s, or in no orbital, as between the atoms. Most metals' empty p shells aren't projected on, so their neighbours' counts and shares take in part of that weight.", "The d shell of Yb is wide enough to take in part of the neighbours' states, so its weight in the filled states and at the Fermi level can be too high.", "These states are calculated without spin–orbit coupling, which would split Yb 4f.", "The remaining notes are on the crystal's structure and ground state.", "r²SCAN binds trivalent Yb too weakly, by about 0.6 eV for each Yb atom beyond its usual error, and divalent YbCl₂ by 0.4, in our tests against measurement. It also puts Yb's filled 4f levels too high, which narrows the gap of a compound of divalent Yb or closes it."], "caution": "The crystal's structure or ground state is in some doubt; see the notes after the results.", "structure": {"cell": {"a": 4.13, "c": 9.647}, "sites": [["Yb", "2g", 0, 0.5, 0.2473], ["Ru", "1a", 0, 0, 0], ["Ru", "1b", 0.5, 0.5, 0], ["Ru", "1c", 0.5, 0.5, 0.5], ["Rh", "1d", 0, 0, 0.5], ["Si", "2g", 0, 0.5, 0.6205], ["Si", "2g", 0, 0.5, 0.8825]], "relaxed_in": "r²SCAN", "starting_structure": "a guess, made by putting other elements into another crystal's structure, and relaxing or resizing it with learned potentials"}, "values": {"filled_shells": {"Yb 5d": {"electrons_per_atom": 1.9, "centre_eV": -3.86, "lower_mark_eV": -9.1, "upper_mark_eV": -0.4}, "Yb 4f": {"electrons_per_atom": 13.6, "centre_eV": -0.65, "lower_mark_eV": -1.0, "upper_mark_eV": -0.3}, "Ru 4d": {"electrons_per_atom": 7.5, "centre_eV": -2.48, "lower_mark_eV": -5.1, "upper_mark_eV": -0.7}, "Rh 4d": {"electrons_per_atom": 8.4, "centre_eV": -3.2, "lower_mark_eV": -5.3, "upper_mark_eV": -1.4}, "Si 3p": {"electrons_per_atom": 2.7, "centre_eV": -3.59, "lower_mark_eV": -6.0, "upper_mark_eV": -1.2}}, "states_at_the_fermi_level_per_eV_per_atom": 1.12, "mean_states_per_eV_per_atom_in_ranges_from_the_fermi_level": {"−1.5 to 0 eV": 2.48, "−0.3 to 0 eV": 1.26, "0 to 0.3 eV": 0.54, "0 to 1.5 eV": 0.41}, "shares_at_the_fermi_level_percent": {"Yb 4f": 58, "Ru 4d": 18, "Yb 5d": 10, "Si 3p": 7, "Rh 4d": 2, "the rest": 5}, "states_at_the_fermi_level_per_eV_per_atom_of_its_element": {"Yb 5d": 0.55, "Yb 4f": 3.26, "Ru 4d": 0.66, "Rh 4d": 0.26, "Si 3p": 0.2}}, "ground_state": {"method": "r²SCAN", "program": "our DFT code", "energy_above_hull_meV_per_atom": 3, "magnetic_order": "ferromagnetic", "kind_of_order_is_decided_in_this_method": false}, "notes_on_the_results": {"notes": ["Within 1.5 eV of the Fermi level the density of states, per eV and atom and averaged over about 0.1 eV, is highest (7.27) at −0.70 eV. It stays above half of that from −0.83 to −0.58 eV. Within 1.5 eV of the Fermi level it is lowest (0.31) at +0.65 eV.", "The remaining notes are on the crystal's structure and ground state.", "The magnetic order is undecided, since the lowest states are too close to rank with confidence. DFT often gives a metal weak moments that the real one lacks, so this one's may not be real.", "Spin–orbit coupling takes the ground state's density of states at the Fermi level from 1.12 to 1.38 per eV per atom. So large a change may come from a sharp peak, and is then unreliable.", "Spin–orbit coupling takes the ground state's largest spin moment from 0.34 to 0.22 μB."]}, "run_times": {"this_property": ["Our DFT code, r²SCAN single point with density of states (10 atoms, 324 k-points, 1,792-point k-mesh for the density of states, spin-polarised): 2.0 min on 16 vCPUs (Intel Xeon)."]}}